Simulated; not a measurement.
{"formula": "Ba6AsSe2I3", "space_group": "C2/m", "property": "orbital make-up of the electronic states", "method": {"name": "r²SCAN+rVV10, with Löwdin's projections of the states", "program": "our DFT code", "known_error": "In our tests on 61 crystals, our DFT code and VASP agreed within 0.05 eV on a centre and 1 point on a share nine times in ten, but another choice of orbitals often changes a share by 10 to 60% of itself, and typically moves a centre by 0.1 eV, or by 0.3 for an early metal's d and 0.7 for a metal's p."}, "notes": ["Our DFT code projects the states on free atoms' orbitals, made orthogonal by Löwdin's method, and our own script averages over energy, so counts and shares are approximate.", "A shell's centre is the mean energy of the middle 80% of its filled states, over all its element's atoms, and its marks are the means around their 10% and 90% points. Its count includes its share of the bonds, so a formally empty shell has one too.", "Energies are from the Fermi level, and states are counted down to −17 eV. A shell may have gaps between its marks, so its centre is a mean and needn't be a level. Weight in a distant band can pull a mark far out, and the centre too.", "Densities of states are of both spins, and are converged to about 5%, except beside narrow peaks and in dips. Those at the Fermi level are averaged over about 0.1 eV, so beside a steep edge they take in its tail.", "The rest of the states lies in shells that aren't named, such as most elements' outer s, or in no orbital, as between the atoms. Most metals' empty p shells aren't projected on, so their neighbours' counts and shares take in part of that weight.", "The empty d shell of Ba is projected on for the shares, and not for the counts.", "The d shell of Ba is wide enough to take in part of the neighbours' states, so its weight at the Fermi level can be too high.", "These states are calculated without spin–orbit coupling, which would split Ba 5p, I 5p and Se 4p."], "values": {"filled_shells": {"Ba 5p": {"electrons_per_atom": 6.0, "centre_eV": -14.85, "lower_mark_eV": -15.4, "upper_mark_eV": -14.3}, "As 4s": {"electrons_per_atom": 1.8, "centre_eV": -10.17, "lower_mark_eV": -11.6, "upper_mark_eV": -10.1}, "As 4p": {"electrons_per_atom": 5.0, "centre_eV": -2.26, "lower_mark_eV": -2.8, "upper_mark_eV": -2.2}, "Se 4p": {"electrons_per_atom": 5.4, "centre_eV": -3.86, "lower_mark_eV": -4.2, "upper_mark_eV": -3.7}, "I 5p": {"electrons_per_atom": 5.7, "centre_eV": -5.53, "lower_mark_eV": -5.9, "upper_mark_eV": -5.1}}, "states_at_the_fermi_level_per_eV_per_atom": 0.39, "mean_states_per_eV_per_atom_in_ranges_from_the_fermi_level": {"−1.5 to 0 eV": 0.11, "−0.3 to 0 eV": 0.32, "0 to 0.3 eV": 0.48, "0 to 1.5 eV": 0.67}, "shares_at_the_fermi_level_percent": {"Ba 5d": 90, "I 5p": 2, "Se 4p": 1, "As 4p": 1, "the rest": 5}, "states_at_the_fermi_level_per_eV_per_atom_of_its_element": {"Ba 5d": 0.7, "As 4s": 0.001, "As 4p": 0.047, "Se 4p": 0.028, "I 5p": 0.032}}, "structure": {"cell": {"a": 8.215, "b": 14.244, "c": 8.506, "beta": 108.78}, "sites": [["Ba", "4i", 0.2574, 0, 0.7843], ["Ba", "8j", 0.2361, 0.1646, 0.2148], ["As", "2a", 0, 0, 0], ["Se", "4g", 0, 0.3335, 0], ["I", "2d", 0, 0.5, 0.5], ["I", "4h", 0, 0.1676, 0.5]], "relaxed_in": "r²SCAN+rVV10", "starting_structure": "a calculated one from the Alexandria database"}, "ground_state": {"method": "r²SCAN+rVV10", "program": "our DFT code", "energy_above_hull_meV_per_atom": 0, "magnetic_order": "none"}, "notes_on_the_results": {"notes": ["Within 1.5 eV of the Fermi level the density of states, per eV and atom and averaged over about 0.1 eV, is highest (0.92) at the upper end of that range. Unaveraged, it is under 0.002, as in a gap or a very light band, from about −2.14 to −0.79 eV."]}, "run_times": {"this_property": ["Our DFT code, r²SCAN+rVV10 single point with density of states, 2 runs (12 atoms, 5×5×5 k-mesh, 800-point k-mesh for the density of states): 73 to 80 s each on 16 vCPUs (AMD EPYC).", "Of these, the runs added for the analysis of the shells (methods run: r²SCAN+rVV10) used 21 vCPU-minutes.", "Of these, the runs added for the analysis of the Fermi level (methods run: r²SCAN+rVV10) used 19 vCPU-minutes.", "A calculation may also rest on runs that weren't added for it."]}}